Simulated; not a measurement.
{"formula": "Ti5TaO12", "space_group": "C2/m", "property": "electronic permittivity and Born charges", "method": {"name": "HSE06 perturbation theory, with the ions held, on the structure from r²SCAN+U (U = 1.4 eV on Ti), in its magnetic order", "program": "dft", "known_error": "In our tests of HSE06 on 15 magnetic insulators, beside four in which it gave no value or didn't finish, the electronic permittivity was typically 6% from the measured one, and no crystal's mean error was much over 10%, except in two compounds of Eu, whose values were 20 and 51% too high."}, "notes": ["The indices and the reflectance, at normal incidence, hold well below the gap and above the vibrations, and the polarisability is by Clausius and Mossotti's relation. A single permittivity is a mean over directions, and the single index and the reflectance follow from the mean electronic permittivity. The principal indices are listed lowest first, and the birefringence is their spread.", "Tensors have x along a and y in the plane of a and b, and a Born tensor is that of the atom at its site's listed position, with a row for each direction of the field. An element's sites are numbered in the structure's order.", "The structure's stability wasn't tested in HSE06.", "The remaining notes are on the crystal's structure and ground state.", "The ground state's two gaps alone don't show whether spin–orbit coupling has inverted the bands.", "r²SCAN+U can choose the wrong magnetic order, or give one to a crystal that really has none.", "A U can give moments to a compound with one d electron that really has none, as it does the metal SrVO₃, and VO₂, whose ions really pair."], "caution": "Some of these results are doubtful; see the notes after them.", "values": {"electronic_permittivity": 7.21, "refractive_index": 2.69, "principal_refractive_indices": [2.282, 2.391, 3.273], "birefringence": 0.992, "reflectance_below_the_gap": 0.209, "electronic_polarisability_Å3_per_formula_unit": 31.1, "electronic_permittivity_tensor": [[7.67, 0, 2.74], [0, 5.72, 0], [2.74, 0, 8.26]], "born_charges_e": [{"site": "Ti1", "mean": 6.87, "tensor": [[7.21, 0, 0.79], [0, 7.26, 0], [2.96, 0, 6.15]]}, {"site": "Ti2", "mean": 5.9, "tensor": [[5.07, 0, 1.31], [0, 6.67, 0], [0.19, 0, 5.98]]}, {"site": "Ti3", "mean": 3.24, "tensor": [[3.35, 0, -3.21], [0, 3.9, 0], [-2.99, 0, 2.47]]}, {"site": "Ta", "mean": 9.73, "tensor": [[10.53, 0, 3.45], [0, 6.83, 0], [3.05, 0, 11.84]]}, {"site": "O1", "mean": -0.46, "tensor": [[1.18, 0, 3.09], [0, -4.62, 0], [2.75, 0, 2.06]]}, {"site": "O2", "mean": -3.17, "tensor": [[-4.09, 0, 0.76], [0, -1.35, 0], [0.72, 0, -4.07]]}, {"site": "O3", "mean": -2.89, "tensor": [[-5.02, 0, 1.6], [0, -1.28, 0], [-1.01, 0, -2.38]]}, {"site": "O4", "mean": -3.08, "tensor": [[-2.71, 0, -0.99], [0, -1.3, 0], [1.78, 0, -5.24]]}, {"site": "O5", "mean": -3.92, "tensor": [[-3.32, 1.13, -2.35], [-0.34, -4.53, -0.47], [-2.22, 1.14, -3.91]]}]}, "structure": {"cell": {"a": 8.862, "b": 6.589, "c": 7.2, "beta": 113.13}, "sites": [["Ti", "2a", 0, 0, 0], ["Ti", "4i", 0.3377, 0, 0.328], ["Ti", "4i", 0.3432, 0, 0.8423], ["Ta", "2c", 0, 0, 0.5], ["O", "4g", 0, 0.2956, 0], ["O", "4i", 0.1025, 0, 0.2969], ["O", "4i", 0.2327, 0, 0.0382], ["O", "4i", 0.4357, 0, 0.6301], ["O", "8j", 0.1645, 0.1989, 0.6646]], "relaxed_in": "r²SCAN+U (U = 1.4 eV on Ti)", "starting_structure": "a guess, made by putting other elements into another crystal's structure, and relaxing or resizing it with learned potentials"}, "ground_state": {"method": "r²SCAN+U", "program": "dft", "energy_above_hull_meV_per_atom": 10, "magnetic_order": "ferromagnetic", "kind_of_order_is_decided_in_this_method": false}, "notes_on_the_results": {"notes": ["Where the gap without exact exchange is narrow or closed, as it is here, HSE06's electronic permittivity can be far off.", "Spin–orbit coupling may invert the bands, and these values, which leave it out, could then be far off.", "The remaining notes are on the crystal's structure and ground state.", "The magnetic order is undecided, since the lowest states are too close to rank with confidence.", "The gap depends on the order: in r²SCAN+U and on the same k-points, another state, with opposed spins and no net moment, has a gap that is 0.09 eV wider."]}, "run_times": {"this_property": ["HSE06 single point (18 atoms, 45 k-points, spin-polarised): 4.2 min on 16 vCPUs (Intel Xeon).", "HSE06 DFPT permittivity and Born charges with their ground state (18 atoms, 45 k-points, spin-polarised): 27 min on 32 vCPUs (AMD EPYC).", "Together these used 16 vCPU-hours."]}}